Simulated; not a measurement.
{"formula": "MnCuAu2", "space_group": "P4/mmm", "property": "Mössbauer parameters", "of": {"nucleus": "197Au"}, "method": {"name": "r²SCAN", "program": "dft", "known_error": "Those of linear gold(I) were 11 to 38% too small, and those of square-planar gold(III) up to 1.9 mm/s off, most of all where the measured one is near zero. These runs use the DFT code's usual PAW data, as the ground state did."}, "notes": ["The hyperfine field rests on the calculated magnetic order, leaves out its orbital and dipolar parts, which can be as large, and isn't given as a value. It has hardly been tested at this nucleus, and may be several times off.", "Spin–orbit coupling is left out, which can move the gradients at and beside Au. In our tests it moved some heavy elements' by next to nothing, and Bi's in Bi₂Se₃ by over half.", "The gradients are those of the magnetic state, whose order, uneven filling of the orbitals or slight distortion can give a site a gradient or an asymmetry that the structure's symmetry forbids.", "The line was fitted to shifts from −1.47 to +2.45 mm/s, so one outside that range may be further off.", "The remaining notes are on the crystal's structure and ground state.", "r²SCAN can give a metal moments that are too large, or that the real one lacks, and can choose the wrong order."], "values": {"sites": {"Au": {"isomer_shift_mm_per_s": null, "quadrupole_splitting_mm_per_s": -0.58, "Vzz_1e21_V_per_m2": -5.42, "asymmetry": 0, "Vzz_axis": "along c (towards a neighbouring Au)", "contact_hyperfine_field_T": null}}}, "structure": {"cell": {"a": 3.221, "c": 5.971}, "sites": [["Mn", "1a", 0, 0, 0], ["Cu", "1b", 0, 0, 0.5], ["Au", "2h", 0.5, 0.5, 0.2588]], "relaxed_in": "r²SCAN", "starting_structure": "a calculated one from the Alexandria database"}, "ground_state": {"method": "r²SCAN", "program": "dft", "energy_above_hull_meV_per_atom": 23, "magnetic_order": "ferromagnetic"}, "notes_on_the_results": {"notes": ["The parameters are for atoms at rest. Velocities are for the γ ray of 77.3 keV. The splitting has the sign of eQVzz, for the ground level's tabulated quadrupole moment Q of +547 mb (Stone, IAEA, INDC(NDS)-0833, 2021).", "At Au the isomer shift comes out as +2.79 mm/s.", "At Au the calculation gives a contact hyperfine field of −172.3 T, counted as positive along the crystal's net spin moment.", "By Löwdin's projections in the DFT code, Au's d orbitals hold 9.73 electrons, and dxy + dx²−y² − (dxz + dyz)/2 − dz² is +0.01, with z along the axis of Vzz. These counts move charge from anions to cations, so they compare only between sites with like neighbours, and to about 0.03 electron. A positive imbalance makes Vzz more positive, but uneven p orbitals, which aren't counted, often outweigh it.", "The isomer shift is against a source in Pt, from the density at the nucleus by a straight line that is fitted to the measured shifts of 12 sites. It misses those by nearly a fifth of their range, so the shift isn't given as a value."]}, "run_times": {"this_property": ["r²SCAN single point with electric field gradients (4 atoms, 16,250 k-points, spin-polarised): 81 s on 16 vCPUs (Intel Xeon).", "r²SCAN single point with electric field gradients on a coarser k-mesh as a check (4 atoms, 6,300 k-points, spin-polarised): 55 s on 4 vCPUs (Intel Xeon).", "r²SCAN single point (4 atoms, 3,468 k-points, spin-polarised): 1.9 min on 4 vCPUs (Intel Xeon).", "Together these used 33 vCPU-minutes."]}}